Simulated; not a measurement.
{"formula": "ZrVO4", "space_group": "P2_1/c", "property": "electric field gradients and quadrupole couplings", "method": {"name": "r²SCAN+U (U = 1 eV on V)", "program": "dft", "known_error": "In our tests on 74 crystals, none a known magnet or with a U, 83 quadrupole couplings lay typically 10% from the measured ones, but small ones can be far off, and in four salts with nearly degenerate d orbitals Fe's Mössbauer splittings were mostly 1.6 to 3 times too large."}, "notes": ["The gradients are for atoms at rest. Vzz is the tensor's principal value of largest size. A coupling is the size of eQVzz/h, for the isotope's tabulated quadrupole moment Q (Stone, IAEA, INDC(NDS)-0833, 2021). A site's number counts its element's sites in the structure's order.", "The gradients are those of the magnetic state, whose order, uneven filling of the orbitals or slight distortion can give a site a gradient or an asymmetry that the structure's symmetry forbids. Where it makes a site's atoms differ, the largest is given. An NQR line leaves out the hyperfine field of that order, which would split it.", "The remaining notes are on the crystal's structure and ground state.", "r²SCAN+U can choose the wrong magnetic order, or give one to a crystal that really has none.", "A U can give moments to a compound with one d electron that really has none, as it does the metal SrVO₃, and VO₂, whose ions really pair."], "caution": "Some of these results are doubtful; see the notes after them.", "values": {"sites": {"Zr": {"Vzz_1e21_V_per_m2": 13.6, "asymmetry": 0.17, "isotope": "91Zr", "quadrupole_coupling_size_MHz": 57.9, "highest_NQR_line_MHz": 17.3}, "V": {"Vzz_1e21_V_per_m2": -6.41, "asymmetry": 0.87, "Vzz_axis": "towards a neighbouring O", "isotope": "51V", "quadrupole_coupling_size_MHz": 8.06, "highest_NQR_line_MHz": 1.59}, "O1": {"Vzz_1e21_V_per_m2": 3.32, "asymmetry": 0.33, "isotope": "17O", "quadrupole_coupling_size_MHz": 2.06, "highest_NQR_line_MHz": 0.604}, "O2": {"Vzz_1e21_V_per_m2": 3.9, "asymmetry": 0.52, "isotope": "17O", "quadrupole_coupling_size_MHz": 2.42, "highest_NQR_line_MHz": 0.691}}}, "structure": {"cell": {"a": 5.568, "b": 4.684, "c": 5.591, "beta": 111.69}, "sites": [["Zr", "2a", 0, 0, 0], ["V", "2d", 0.5, 0, 0.5], ["O", "4e", 0.1617, 0.1743, 0.3641], ["O", "4e", 0.3677, 0.7141, 0.66]], "relaxed_in": "r²SCAN+U (U = 1 eV on V)", "starting_structure": "a calculated one from the Alexandria database"}, "ground_state": {"method": "r²SCAN+U", "program": "dft", "energy_above_hull_meV_per_atom": 92, "magnetic_order": "antiferromagnetic"}, "notes_on_the_results": {"notes": ["By Löwdin's projections, V's d orbitals hold 3.10 electrons, and dxy + dx²−y² − (dxz + dyz)/2 − dz² is −0.33, with z along the axis of Vzz. These counts move charge from anions to cations, so they compare only between sites with like neighbours, and to about 0.03 electron. A positive imbalance makes Vzz more positive, but uneven p orbitals, which aren't counted, often outweigh it.", "Where the asymmetry is near 1, Vzz's sign and axis say little.", "The remaining notes are on the crystal's structure and ground state.", "Another structure of this formula, one from Alexandria in space group P2/c, lies 86 meV per atom below the crystal.", "The electrons with a U may settle in several states, and this is the lowest that a search found in this cell."]}, "run_times": {"this_property": ["r²SCAN+U single point with electric field gradients (24 atoms, 128 k-points, spin-polarised): 38 s on 16 vCPUs (AMD EPYC).", "r²SCAN+U single point (24 atoms, 128 k-points, spin-polarised): 39 s on 16 vCPUs (AMD EPYC).", "Together these used 21 vCPU-minutes."]}}